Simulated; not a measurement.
{"formula": "C10H11NO8Zn", "space_group": "P2_1", "property": "spin–orbit splittings at the band edges", "method": {"name": "r²SCAN with spin–orbit coupling", "program": "dft", "known_error": "In our tests on 11 semiconductors with no atom heavier than tellurium, r²SCAN's split-off energies were typically 5% under the measured ones (in Carrier and Wei, arXiv:cond-mat/0403409), while its gaps are usually too narrow, and its spin splittings have had only one test against measurement (Sakano et al., arXiv:1205.3005)."}, "notes": ["The bands, and so the gap, were made self-consistent with spin–orbit coupling, with no atom moved.", "Coordinates of k are in the reciprocal axes of the conventional cell.", "The remaining notes are on the crystal's structure and ground state.", "The gap in r²SCAN+rVV10 is typically 20 to 30% too narrow, by our tests."], "values": {"r²SCAN_gap_without_the_coupling_eV": 2.84, "r²SCAN_gap_with_the_coupling_eV": 2.84, "valence_top_at": "zone-boundary point k = (0.5, 0.5, 0)", "conduction_bottom_at": "zone-boundary point k = (0.5, 0, −0.5)", "valence_spin_splitting_meV": 0, "conduction_spin_splitting_meV": 0, "conduction_spin_splitting_coefficient_α_eV_Å": "under 0.05"}, "structure": {"cell": {"a": 4.842, "b": 9.745, "c": 11.302, "beta": 95.07}, "sites": [["N", "2a", 0.1843, 0.0073, 0.2777], ["H", "2a", 0.0337, 0.1355, 0.7027], ["H", "2a", -0.0175, -0.0075, 0.2454], ["H", "2a", 0.0192, 0.0921, 0.0603], ["H", "2a", 0.1151, 0.2576, 0.6261], ["H", "2a", 0.0394, 0.9662, 0.4425], ["H", "2a", 0.1663, 0.3855, 0.3889], ["H", "2a", 0.2255, 0.1206, 0.4398], ["H", "2a", 0.5021, 0.0711, 0.677], ["H", "2a", 0.3499, 0.5493, 0.2008], ["H", "2a", 0.3686, 0.6624, 0.6453], ["H", "2a", 0.3595, 0.9016, 0.9619], ["Zn", "2a", 0.3457, 0.805, 0.2365], ["C", "2a", 0.0938, 0.8651, 0.7491], ["C", "2a", 0.1804, 0.295, 0.92], ["C", "2a", 0.2033, 0.1441, 0.0995], ["C", "2a", 0.2181, 0.0149, 0.4075], ["C", "2a", 0.3213, 0.248, 0.0359], ["C", "2a", 0.3129, 0.1119, 0.2144], ["C", "2a", 0.3365, 0.7856, 0.8003], ["C", "2a", 0.4553, 0.6826, 0.7353], ["C", "2a", 0.4479, 0.8186, 0.9143], ["C", "2a", 0.5261, 0.4378, 0.5409], ["O", "2a", 0.009, 0.8322, 0.6384], ["O", "2a", -0.0163, 0.9544, 0.8054], ["O", "2a", 0.0442, 0.7048, 0.3522], ["O", "2a", 0.0727, 0.7637, 0.0987], ["O", "2a", 0.312, 0.3677, 0.8509], ["O", "2a", 0.4203, 0.3499, 0.6055], ["O", "2a", 0.4327, 0.465, 0.4367], ["O", "2a", 0.4947, 0.6067, 0.2412]], "relaxed_in": "r²SCAN+rVV10", "starting_structure": "a measured one from the Crystallography Open Database"}, "ground_state": {"method": "r²SCAN+rVV10", "program": "dft", "energy_above_hull_meV_per_atom": 133, "magnetic_order": "none"}, "notes_on_the_results": {"notes": ["Without the coupling, neither edge is a threefold level that lies clear of the other bands, so no split-off energy is given.", "Spins at the valence edge: the band's two branches lie within 1 meV of each other. At the zone-boundary point k = (0.5, 0.5, 0) the level is fourfold, or nearly, so no one linear coefficient describes it.", "Spins at the conduction edge: the band's two branches lie within 1 meV of each other. Near the zone-boundary point k = (0.5, 0, −0.5) they have no splitting that is linear in k, or one with a coefficient under 0.05 eV Å."]}, "run_times": {"this_property": ["r²SCAN single point, 2 runs (62 atoms): 13 s (20 k-points) and 27 s (84 k-points) on 16 vCPUs (AMD EPYC).", "r²SCAN single point with band energies, 2 runs (62 atoms, 20 k-points): 31 s (bands at 36 k-points) and 46 s (bands at 76 k-points) on 16 vCPUs (AMD EPYC).", "r²SCAN+SOC single point with band energies (62 atoms, 20 k-points, with a search for the band edges over many further k-points): 2.8 min on 16 vCPUs (AMD EPYC).", "Together these used 76 vCPU-minutes."]}}